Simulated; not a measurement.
{"formula": "Y4GeBiTe2", "space_group": "P2/m", "property": "relaxed structure and formation energy", "method": {"name": "r²SCAN+rVV10", "program": "dft"}, "notes": ["A learned potential took the relaxation's first steps, and DFT finished it. No distortion of lower symmetry was looked for, except any that an order of spins or orbitals brings, so the crystal may be unstable against one.", "The values with spin–orbit coupling rest on a further run, with no atom moved. All the others leave it out.", "The hull is built from a list of measured and predicted phases of these elements, in the same method. Most of those were relaxed by a learned potential and then loosely by DFT, which in a few left the potential's cell as it was.", "In our tests the cohesive energies of 22 transition metals missed by 0.4 eV per atom on average, and a compound carries its elements' errors in proportion.", "Without spin–orbit coupling, which lowers free atoms of Tl, Pb, Bi and Po, the cohesive energy is too high.", "The states at the Fermi level are averaged over about 0.1 eV.", "A label such as Y1 counts that element's sites, in the structure's order.", "The formation energy is relative to hcp Y (ferromagnetic in r²SCAN+rVV10, unlike the real metal; the moments lower that metal by about 40 meV per Y atom), diamond Ge, rhombohedral Bi and trigonal Te.", "Our list of phases has no other structure of this formula, so none was compared."], "values": {"formation_energy_eV_per_atom": -1.412, "energy_above_hull_meV_per_atom": 17, "cohesive_energy_eV_per_atom": 5.04, "band_gap_eV": 0.0, "states_at_fermi_level_per_eV_per_atom": 0.26, "unenhanced_sommerfeld_coefficient_mJ_per_K2_per_mol_of_atoms": 0.62, "density_g_per_cm3": 6.43, "volume_Å3_per_atom": 28.81, "magnetic_order": "none", "formation_energy_with_spin_orbit_eV_per_atom": -1.403, "band_gap_with_spin_orbit_eV": 0.0, "states_at_fermi_level_with_spin_orbit_per_eV_per_atom": 0.27, "dimensions_of_bonding": 3, "is_polar": false, "nearest_neighbours_Å": {"Y–Ge": 2.89, "Y–Bi": 3.05, "Y–Te": 3.08}, "neighbours": {"Y1": "1 Ge at 2.89 Å, 2 Bi at 3.05 Å and 3 Te (2 at 3.08 and 1 at 3.25 Å)", "Y2": "2 Ge at 2.92 Å, 1 Bi at 3.06 Å and 3 Te (1 at 3.09 and 2 at 3.21 Å)", "Ge": "6 Y (2 at 2.89 and 4 at 2.92 Å) [octahedron, angles 85 to 95°]", "Bi": "6 Y (4 at 3.05 and 2 at 3.06 Å) [octahedron, angles 84 to 96°]", "Te1": "6 Y (4 at 3.08 and 2 at 3.09 Å) [TeY₆ octahedron, angles 84 to 96°]", "Te2": "6 Y (4 at 3.21 and 2 at 3.25 Å) [TeY₆ octahedron, angles 84 to 96°]"}, "shortest_distances_of_other_pairs_Å": {"Y–Y": 3.95}, "lowest_mixture_of_other_formulas": [{"formula": "Y3GeTe2", "space_group": "C2/m", "share_of_atoms": 0.6, "formation_energy_eV_per_atom": -1.526, "structure_is_by_analogy": true}, {"formula": "Y6Bi5Te", "space_group": "C2/m", "share_of_atoms": 0.3, "formation_energy_eV_per_atom": -1.234, "structure_is_from": "Alexandria"}, {"formula": "Y2GeTe", "space_group": "R-3m", "share_of_atoms": 0.1, "formation_energy_eV_per_atom": -1.43, "structure_is_from": "Alexandria"}], "energy_above_that_mixture_meV_per_atom": 17}, "structure": {"cell": {"a": 7.521, "b": 4.311, "c": 7.533, "beta": 109.34}, "sites": [["Y", "2m", 0.2326, 0, 0.7621], ["Y", "2n", 0.2256, 0.5, 0.2277], ["Ge", "1a", 0, 0, 0], ["Bi", "1f", 0, 0.5, 0.5], ["Te", "1e", 0.5, 0.5, 0], ["Te", "1g", 0.5, 0, 0.5]], "relaxed_in": "r²SCAN+rVV10", "before_relaxation": {"source": "a calculated one from the Alexandria database", "space_group": "P2/m", "cell": {"a": 7.558, "b": 4.34, "c": 7.577, "beta": 109.25}, "sites": [["Y", "2m", 0.2341, 0, 0.7625], ["Y", "2n", 0.2258, 0.5, 0.2273], ["Ge", "1a", 0, 0, 0], ["Bi", "1f", 0, 0.5, 0.5], ["Te", "1e", 0.5, 0.5, 0], ["Te", "1g", 0.5, 0, 0.5]]}}, "notes_on_the_results": {"notes": ["Through its 3 Te, each Y shares edges with 3 Y, and corners with 9 Y (Y–Te–Y 84 to 180°). That count leaves out Ge and Bi.", "No lower state came from starting with parallel spins."], "on_the_method": {"known_error": "On compounds with a large volume per atom in our tests, it missed measured formation enthalpies by 0.06 eV per atom and volumes by 1.7% on average. Its competing phases and elements may have used any of our builds. Put on one zero, their energies agreed within 0.13 meV per atom in nine of ten, but about one magnetic run in fifty ended in another state."}}, "run_times": {"relaxation_and_ground_state": ["The learned potential PET-MAD, first guess at the structure, which DFT may not use (8 atoms): 11 s on 4 vCPUs (AMD EPYC).", "r²SCAN+rVV10 single point, 2 runs (8 atoms): 8 s (128 k-points, light settings) and 15 s (48 k-points, spin-polarised) on 4 vCPUs (AMD EPYC).", "r²SCAN+rVV10 single point, 3 runs (8 atoms): from 7 s (128 k-points, spin-polarised, light settings) to 14 s (384 k-points) on 16 vCPUs (AMD EPYC), summing to 29 s.", "r²SCAN+rVV10 relaxation (8 atoms, 168 k-points, 5 steps): 13 s on 16 vCPUs (AMD EPYC).", "r²SCAN+rVV10 single point with band energies (8 atoms, 224 k-points, bands at 311 k-points): 14 s on 16 vCPUs (AMD EPYC).", "r²SCAN+rVV10 single point with density of states (8 atoms, 80 k-points, 640-point k-mesh for the density of states): 11 s on 16 vCPUs (AMD EPYC).", "r²SCAN+rVV10+SOC single point with density of states (8 atoms, 80 k-points, 640-point k-mesh for the density of states): 41 s on 16 vCPUs (AMD EPYC).", "Together these used 31 vCPU-minutes."]}}